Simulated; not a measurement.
{"formula": "Mg6Ir2Zn", "space_group": "P4_2/mnm", "property": "plasma frequency and Fermi velocity", "method": {"name": "r²SCAN", "program": "The DFT code and BoltzTraP2 26.3.1", "known_error": "In our tests on 28 metals, its plasma frequencies missed the measured ones by 13% in the median and were mostly too high, most of all in the magnets Fe and FeSn, at 1.7 and 2.6 times the measured."}, "notes": ["BoltzTraP2 interpolated the bands from 1170 irreducible k-points. The sums over the Fermi surface are at 300 K, without spin–orbit coupling. The plasma frequency is Drude's, unscreened. All electrons are taken to have one mean free path λ, which isn't calculated. Correlations that make electrons heavier are left out."], "values": {"plasma_frequency_eV": 3.84, "rms_fermi_velocity_1e5_m_per_s": 5.68, "resistivity_times_mean_free_path_1e-16_ohm_m2": 20.2, "lowest_plasma_frequency_eV": 3.37, "highest_plasma_frequency_eV": 4.64, "resistivity_times_mean_free_path_along_best_axis_1e-16_ohm_m2": 14.6, "resistivity_times_mean_free_path_along_worst_axis_1e-16_ohm_m2": 25.1}, "structure": {"cell": {"a": 8.445, "c": 4.245}, "sites": [["Mg", "4f", 0.3529, 0.3529, 0], ["Mg", "8i", 0.016, 0.3155, 0], ["Ir", "4g", 0.3189, 0.6811, 0], ["Zn", "2a", 0, 0, 0]], "relaxed_in": "r²SCAN", "starting_structure": "a calculated one from the Alexandria database"}, "ground_state": {"method": "r²SCAN", "program": "dft", "energy_above_hull_meV_per_atom": 80, "magnetic_order": "none"}, "notes_on_the_results": {"notes": ["The plasma frequency is 3.37 eV in the ab plane and 4.64 along c, with a root mean square of 3.84. On their own k-mesh, these sums have 0.29 states per eV and atom at the Fermi level.", "The resistivity times λ is 25.1 × 10⁻¹⁶ Ω m² in the ab plane and 14.6 along c, with a harmonic mean of 20.2."]}, "run_times": {"this_property": ["r²SCAN single point with band energies, 9 runs (18 atoms, 160 k-points): from 16 s (bands at 40 k-points) to 56 s (bands at 1,170 k-points) on 16 vCPUs, summing to 3.7 min.", "BoltzTraP2, band interpolation and Boltzmann transport, 5 runs (18 atoms, 8 bands): from 4 s (90 irreducible k-points) to 17 s (1,170 irreducible k-points) on 4 vCPUs (AMD EPYC), summing to 37 s.", "Together these used 62 vCPU-minutes."]}}